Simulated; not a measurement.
{"formula": "Ba8Sr2Zn", "space_group": "Immm", "property": "magnetic ground state among collinear orders", "method": {"name": "r²SCAN", "program": "dft", "known_error": "On metals with no moment on V to Ni or in an f shell in our tests, it told rightly whether a magnet has a net moment or is an antiferromagnet in 4 of 7, gave moments to 7 of 18 that have no magnetic order, and made weak magnets' moments several times too large. Its competing phases and elements may have used any of our builds. Put on one zero, their energies agreed within 0.13 meV per atom in nine of ten, but about one magnetic run in fifty ended in another state."}, "notes": ["The moments are spins alone, and a site's is that within a sphere whose radius is about 0.4 of its atom's shortest bond.", "A label such as Ba3 counts that element's sites, in the structure's order.", "The polarisation is averaged over about 0.1 eV.", "r²SCAN can give a metal moments that are too large, or that the real one lacks, and can choose the wrong order."], "caution": "Some of these results are doubtful; see the notes after them.", "structure": {"cell": {"a": 6.909, "b": 8.809, "c": 21.39}, "sites": [["Ba", "4g", 0, 0.2344, 0], ["Ba", "4i", 0, 0, 0.1945], ["Ba", "8l", 0, 0.2515, 0.3801], ["Sr", "4j", 0.5, 0, 0.3085], ["Zn", "2b", 0, 0.5, 0.5]], "relaxed_in": "r²SCAN", "starting_structure": "a calculated one from the Alexandria database"}, "values": {"magnetic_order": "ferromagnetic", "kind_of_order_is_decided_in_this_method": false, "net_moment_μB_per_formula_unit": 0.75, "magnetisation_T": 0.013, "site_moments_μB": {"Ba3": 0.06, "Ba2": 0.03, "Sr": 0.05, "Zn": 0.1}, "spin_polarisation_at_fermi_level_percent": 7, "list_of_orders": [{"order": "parallel spins", "energy_meV_per_magnetic_atom": 0}, {"order": "no moments", "energy_meV_per_magnetic_atom": 660}]}, "ground_state": {"method": "r²SCAN", "program": "dft", "energy_above_hull_meV_per_atom": 36}, "notes_on_the_results": {"notes": ["By their coarse meshes of k-points, the list's energies can be several meV off.", "The crystal's relaxation began in space group C2/m with 11 atoms in the primitive cell, and ended within 0.03 Å of the higher symmetry of space group Immm.", "The magnetic order is undecided, since no order with opposed spins was tried. The values are for parallel spins.", "This is the lowest state found from two collinear starts. The list's distances and energies, per Zn, are from rougher runs with fewer k-points, on the structure relaxed from parallel spins. Most of the moment lies outside the spheres of the atoms that count as magnetic, so these energies aren't couplings between those atoms' spins."]}}